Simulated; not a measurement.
{"formula": "Na2B4O7", "space_group": "P-1", "property": "relaxed structure and ground state", "method": {"name": "r²SCAN+rVV10", "program": "dft", "in_general": "The crystal is relaxed with density functional theory in a plane-wave PAW code, using r²SCAN+rVV10, with spin. That is r²SCAN, a meta-GGA functional, with the nonlocal rVV10 term for dispersion forces. DFT starts from a learned potential's guess (PET-MAD or PET-OMat) where that lies near the starting structure, and from the starting structure too where the guess goes far. A few collinear magnetic orders are tried wherever a moment survives, and the relaxation keeps the starting symmetry unless such an order lowers it. All this is at 0 K, for perfectly ordered crystals, without zero-point energy, spin–orbit coupling or a Hubbard U."}, "values": {"volume_Å3_per_atom": 10.96, "density_g_per_cm3": 2.35, "formation_energy_eV_per_atom": -2.548, "cohesive_energy_eV_per_atom": 6.2, "band_gap_eV": 5.14, "least_direct_gap_eV": 5.2, "magnetic_order": "none"}, "structure": {"cell": {"a": 6.471, "b": 8.527, "c": 10.383, "alpha": 93.39, "beta": 94.94, "gamma": 90.46}, "sites": [["Na", "2i", 0.0314, 0.0356, 0.2655], ["Na", "2i", 0.0526, 0.5799, 0.6444], ["Na", "2i", 0.3224, 0.1591, 0.4816], ["Na", "2i", 0.3908, 0.3786, 0.8848], ["B", "2i", 0.113, 0.325, 0.077], ["B", "2i", 0.1544, 0.7327, 0.0932], ["B", "2i", 0.1758, 0.7799, 0.4794], ["B", "2i", 0.2471, 0.7423, 0.8691], ["B", "2i", 0.3485, 0.5522, 0.3735], ["B", "2i", 0.3862, 0.8103, 0.3019], ["B", "2i", 0.4321, 0.3205, 0.2314], ["B", "2i", 0.4477, 0.9529, 0.7844], ["O", "2i", 0.0292, 0.8242, 0.5519], ["O", "2i", 0.0216, 0.712, 0.8365], ["O", "2i", 0.0511, 0.3132, 0.9447], ["O", "2i", 0.1904, 0.7951, 0.2162], ["O", "2i", 0.1984, 0.6124, 0.4503], ["O", "2i", 0.2828, 0.9084, 0.8474], ["O", "2i", 0.3015, 0.7164, 0.0082], ["O", "2i", 0.3108, 0.3709, 0.1125], ["O", "2i", 0.32, 0.8763, 0.427], ["O", "2i", 0.3525, 0.3946, 0.3505], ["O", "2i", 0.3547, 0.6395, 0.7827], ["O", "2i", 0.3989, 0.1497, 0.2461], ["O", "2i", 0.4494, 0.1034, 0.7465], ["O", "2i", 0.4741, 0.6527, 0.3188]], "relaxed_in": "r²SCAN+rVV10", "starting_structure": "a measured one from the Crystallography Open Database", "before_relaxation": {"space_group": "P-1", "cell": {"a": 6.549, "b": 8.626, "c": 10.491, "alpha": 93.25, "beta": 94.87, "gamma": 90.84}, "sites": [["Na", "2i", 0.0229, 0.0362, 0.2725], ["Na", "2i", 0.0608, 0.5781, 0.6437], ["Na", "2i", 0.3247, 0.1606, 0.4823], ["Na", "2i", 0.3898, 0.367, 0.8875], ["B", "2i", 0.1079, 0.3192, 0.0778], ["B", "2i", 0.1555, 0.7444, 0.0909], ["B", "2i", 0.1715, 0.7778, 0.4741], ["B", "2i", 0.2507, 0.7399, 0.8685], ["B", "2i", 0.3445, 0.556, 0.3666], ["B", "2i", 0.3817, 0.8155, 0.2994], ["B", "2i", 0.4291, 0.3227, 0.2288], ["B", "2i", 0.4489, 0.9466, 0.7797], ["O", "2i", 0.0253, 0.8189, 0.5449], ["O", "2i", 0.0281, 0.7053, 0.8351], ["O", "2i", 0.049, 0.2966, 0.9473], ["O", "2i", 0.1913, 0.8067, 0.2124], ["O", "2i", 0.1965, 0.6127, 0.4443], ["O", "2i", 0.284, 0.9026, 0.8408], ["O", "2i", 0.3016, 0.7226, 0.008], ["O", "2i", 0.3049, 0.3636, 0.1101], ["O", "2i", 0.3144, 0.8756, 0.4243], ["O", "2i", 0.3513, 0.4007, 0.345], ["O", "2i", 0.3607, 0.6348, 0.7879], ["O", "2i", 0.4005, 0.1544, 0.2497], ["O", "2i", 0.4516, 0.096, 0.7425], ["O", "2i", 0.4653, 0.6584, 0.3116]]}}, "measured": ["Measured at 298 K: a = 6.549 Å, b = 8.626 Å, c = 10.491 Å, α = 93.25°, β = 94.87° and γ = 90.84° (Nishiyasu and Kyono, Journal of Mineralogical and Petrological Sciences, 2023; COD 1570775). The relaxed volume is 3.3% smaller. In the measured cell, the relaxed fractional coordinates put every atom within 0.15 Å of its measured place."], "notes_on_the_results": {"notes": ["Relaxed Na₂B₄O₇: space group P-1, 52 atoms in the primitive cell, 10.96 Å³ per atom, 2.35 g/cm³", "Neighbours: Na1 has 6 O at 2.25 to 2.81 Å [1 more O at 3.31 Å]. Na2 has 6 O at 2.26 to 2.64 Å. Na3 and Na4 have 7 O at 2.28 to 2.87 Å [more O from 3.16 Å]. B1, B2, B3, B5 and B8 have 3 O at 1.31 to 1.45 Å. B4, B6 and B7 have 4 O at 1.43 to 1.49 Å. O1 has 1 B at 1.31 Å and 3 Na (1 at 2.25, 1 at 2.28 and 1 at 2.35 Å). O2, O5, O10 and O11 have 2 B at 1.35 to 1.49 Å (116 to 124° apart) and 2 Na at 2.26 to 2.64 Å. O3, O4, O6 and O7 have 2 B at 1.35 to 1.49 Å (118 to 130° apart) and 1 Na at 2.33 to 2.41 Å. O8 and O14 have 2 B at 1.35 to 1.49 Å (114 to 124° apart) and 2 Na (1 at 2.36 to 2.47 and 1 at 2.78 to 2.86 Å). O9 has 2 B at 1.40 and 1.48 Å (113° apart) and 3 Na (1 at 2.44, 1 at 2.45 and 1 at 2.81 Å). O12 and O13 have 2 B at 1.37 to 1.49 Å (119 to 129° apart) and 2 Na at 2.53 to 2.87 Å. The shortest Na–B distance is 2.65 Å and Na–Na 2.94 Å.", "Formation energy: −2.548 eV per atom, from bcc Na (space group Im-3m), α-rhombohedral B (space group R-3m) and O₂ molecules.", "Cohesive energy: 6.20 eV per atom, from free atoms. The elements' own are Na 1.13, B 6.30, O 2.85.", "Magnetism: no moments survive from a start with parallel spins.", "Band gap (r²SCAN+rVV10): 5.14 eV, indirect, from the zone-boundary point k = (0, 0.5, −0.5) to Γ. The least direct gap is 5.20 eV, at Γ. Here k is in the reciprocal axes of the conventional cell."]}, "run_times": {"this_calculation": ["The learned potential PET-MAD, first guess at the structure, which DFT may not use (52 atoms): 20 s on 4 vCPUs (Intel Xeon).", "r²SCAN+rVV10 single point, 2 runs (52 atoms): 10 s (18 k-points, spin-polarised) and 13 s (72 k-points) on 16 vCPUs (AMD EPYC).", "r²SCAN+rVV10 relaxation (52 atoms, 18 k-points, 7 steps): 13 s on 16 vCPUs (AMD EPYC).", "r²SCAN+rVV10 single point with band energies, 2 runs (52 atoms, 18 k-points): 34 s (bands at 88 k-points) and 46 s (bands at 29 k-points) on 16 vCPUs (AMD EPYC).", "Together these used 32 vCPU-minutes."]}}